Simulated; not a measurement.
{"formula": "Dy3NiGaS7", "space_group": "P6_3", "property": "spontaneous polarisation and its reversal", "method": {"name": "r²SCAN, with a search for a non-polar structure from which the Berry phase could be followed, at 0 K", "program": "Our DFT code, with our own scripts for that search", "known_error": "The error of these figures isn't known, since our tests against measurement counted no such run."}, "notes": ["Of six far references that were found, DFT was given only the two that a learned potential, PET-OMat, chose after relaxing each itself. No value here is the potential's.", "References were sought only in the crystal's primitive cell. An antipolar order that needs a larger cell wasn't tried, and could lie far lower, even below the crystal.", "The search can miss a real ferroelectric, as in our tests it did NaNO₂, which reverses by turning its groups.", "The remaining notes are on the crystal's structure and ground state.", "Dy is calculated as trivalent, with its 4f electrons held in the core, so their moment and levels are left out. Its PAW file is pslibrary's, regenerated with an added f projector that was set by agreement with VASP.", "r²SCAN can choose the wrong magnetic order, or give one to a crystal that really has none."], "caution": "Some of these results are doubtful; see the notes after them.", "structure": {"cell": {"a": 9.555, "c": 6.143}, "sites": [["Dy", "6c", 0.1564, 0.3763, 0], ["Ni", "2a", 0, 0, 0.3331], ["Ga", "2b", "1/3", "2/3", 0.4264], ["S", "2b", "1/3", "2/3", 0.7913], ["S", "6c", 0.0875, 0.5666, 0.2691], ["S", "6c", 0.1014, 0.2322, 0.5937]], "relaxed_in": "r²SCAN", "starting_structure": "a calculated one from the Materials Project"}, "values": {"spontaneous_polarisation_μC_per_cm2": null, "switching_barrier_upper_bound_meV_per_atom": null, "polar_well_depth_upper_bound_meV_per_atom": null, "ideal_switching_field_upper_bound_MV_per_cm": null}, "ground_state": {"method": "r²SCAN", "program": "our DFT code", "energy_above_hull_meV_per_atom": 1, "magnetic_order_without_4f_moments": "antiferromagnetic"}, "notes_on_the_results": {"notes": ["Those differ slightly, which adds to the error of any difference between the runs, and can by itself fail a check.", "This run failed a check, so its figures are only in these notes, as calculated, and aren't given as values. The non-polar structure that was found is so distant that, without a firm path to it, it says little of the polar well.", "No polarisation or barrier is given. The reference is a non-polar structure halfway to the reversed crystal, but it came out with no gap, or one under 0.15 eV, which in a magnet may be a failing of the calculation. Each atom is taken straight to a nearby place of its kind in the reversed copy, so routes on which a group turns far, and most on which layers slide, aren't tried.", "Relaxed with its symmetry held, the reference has space group P-1, and came out 223 meV per atom above the crystal.", "With its own axes and origin, it has a = 6.399 Å, b = 9.143 Å, c = 9.358 Å, alpha = 62.31°, beta = 87.67° and gamma = 84.99°, with Dy at 2i (0.176, 0.7947, 0.8008), Dy at 2i (0.3071, 0.8305, 0.3925), Dy at 2i (0.3092, 0.3674, 0.8194), Ni at 1a (0, 0, 0), Ni at 1d (0.5, 0, 0), Ga at 2i (0.2495, 0.4336, 0.2392), S at 1b (0, 0, 0.5), S at 1c (0, 0.5, 0), S at 1e (0.5, 0.5, 0), S at 1h (0.5, 0.5, 0.5), S at 2i (0.0507, 0.6038, 0.6156), S at 2i (0.2138, 0.1099, 0.1106), S at 2i (0.2578, 0.7412, 0.1377), S at 2i (0.2824, 0.0976, 0.7726) and S at 2i (0.4645, 0.1945, 0.3653).", "This reference did relax, but we give no depth for the polar well where a calculation on its route failed or is in doubt.", "The search found only far references, which take a large shear, or a shift of over 1.2 Å for some atom or 0.56 Å as a root mean square. A real crystal may well not switch by so long a route.", "The remaining notes are on the crystal's structure and ground state.", "Without a U, the gap in r²SCAN of a compound with moments on an open d shell can be several times too narrow."]}, "run_times": {"this_property": ["The learned potential PET-OMat, screening of polarisation-switching paths (24 atoms, 6 paths): 36 s on 4 vCPUs (AMD EPYC).", "Our DFT code, r²SCAN relaxation, 4 runs (24 atoms, spin-polarised): from 36 s (24 k-points, 5 steps) to 64 s (80 k-points, 5 steps) on 16 vCPUs (AMD EPYC), summing to 3.5 min.", "Our DFT code, r²SCAN single point (24 atoms, 200 k-points, spin-polarised): 82 s on 16 vCPUs (AMD EPYC).", "Our DFT code, r²SCAN relaxation, with its SCF unconverged (24 atoms, 24 k-points, spin-polarised, 19 steps): 26 min on 16 vCPUs (AMD EPYC).", "Our DFT code, r²SCAN relaxation (24 atoms, 24 k-points, spin-polarised, 39 steps): 81 min on 16 vCPUs (AMD EPYC).", "Together these used 30 vCPU-hours."]}}